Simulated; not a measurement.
{"series": "Cu_ad in monolayer WS₂", "what_changes": "the biaxial strain", "about": "These values are gathered from the members' own records, and the series may have further members that aren't given here. A pair of members is compared in the methods that have both. The methods disagree on it if two put it in opposite orders, each by more than any stated margin, and it's otherwise too close to tell if one is within that margin. Signs are counted likewise. A percentage is null where the mean size is within the margin. Agreement between methods doesn't show that they're right.", "quantities": [{"quantity": "the neutral defect's formation energy, with every element from its own phase, in eV", "methods_and_checks": ["Plane-wave DFT, of single defects or pairs in free-standing monolayers, in cells of 72 to 252 sites at Γ, with no spin–orbit coupling. Each charge's lowest shape and spin was searched for, and charged cells are corrected to a lone defect. HSE06, r²SCAN+rVV10 and rev-vdW-DF2 are relaxed on their own lattices. The screened hybrid, whose exact exchange follows the sheet's screening, is a single point on HSE06's structure. X_Y is X on a site of Y, v a vacancy, ad an adatom and i an interstitial. The levels missed their lab check, by about 15% of the gap against 12 that were measured on substrates, and ordered those no better than chance. HSE06's type of doping was right in 24 of 26 cases. No formation energy was checked against a measurement."], "members": [{"member": "-2%", "HSE06": 2.49, "r²SCAN+rVV10": 2.71, "rev-vdW-DF2": 2.49}, {"member": "0%", "HSE06": 2.46, "r²SCAN+rVV10": 2.68, "rev-vdW-DF2": 2.47}, {"member": "+2%", "note": "A carrier spreads over the cell, so this value depends on the cell's size. In r²SCAN+rVV10 it moves by +0.11 eV from Γ to the zone's boundary.", "HSE06": 2.32, "r²SCAN+rVV10": 2.58, "rev-vdW-DF2": 2.43}, {"member": "+4%", "note": "A carrier spreads over the cell, so this value depends on the cell's size. In r²SCAN+rVV10 it moves by +0.31 eV from Γ to the zone's boundary.", "HSE06": 1.93, "r²SCAN+rVV10": 2.23, "rev-vdW-DF2": 2.18}], "agreement": {"margin": 0.1, "all methods": {"on_each_member's_sign": {"agree": 4, "disagree": 0}, "on_each_pair's_order": {"agree": 3, "disagree": 0, "too_close_to_tell": 3}}, "r²SCAN+rVV10 against HSE06": {"on_each_member's_sign": {"agree": 4, "disagree": 0}, "on_each_pair's_order": {"agree": 4, "disagree": 0, "too_close_to_tell": 2}, "mean_difference": 0.25, "mean_absolute_difference_as_percent_of_the_mean_size": 10.9, "mean_absolute_difference_in_changes_between_members_as_percent_of_their_mean_size": 15.4}, "rev-vdW-DF2 against HSE06": {"on_each_member's_sign": {"agree": 4, "disagree": 0}, "on_each_pair's_order": {"agree": 3, "disagree": 0, "too_close_to_tell": 3}, "mean_difference": 0.0925, "mean_absolute_difference_as_percent_of_the_mean_size": 4.0, "mean_absolute_difference_in_changes_between_members_as_percent_of_their_mean_size": 46.7}}}, {"quantity": "the (+1/0) level, in eV above the middle of each method's own gap", "methods_and_checks": ["Plane-wave DFT, of single defects or pairs in free-standing monolayers, in cells of 72 to 252 sites at Γ, with no spin–orbit coupling. Each charge's lowest shape and spin was searched for, and charged cells are corrected to a lone defect. HSE06, r²SCAN+rVV10 and rev-vdW-DF2 are relaxed on their own lattices. The screened hybrid, whose exact exchange follows the sheet's screening, is a single point on HSE06's structure. X_Y is X on a site of Y, v a vacancy, ad an adatom and i an interstitial. The levels missed their lab check, by about 15% of the gap against 12 that were measured on substrates, and ordered those no better than chance. HSE06's type of doping was right in 24 of 26 cases. No formation energy was checked against a measurement."], "members": [{"member": "-2%", "note": "HSE06's gap is 2.55 eV.", "HSE06": 0.19, "screened hybrid": 0.14, "r²SCAN+rVV10": 0.07, "rev-vdW-DF2": -0.05}, {"member": "0%", "note": "HSE06's gap is 2.36 eV.", "HSE06": 0.39, "screened hybrid": 0.32, "r²SCAN+rVV10": 0.24, "rev-vdW-DF2": 0.07}, {"member": "+2%", "note": "HSE06's gap is 1.87 eV. A carrier spreads over the cell, so this is a shallow, band-like level whose depth is mostly set by the cell's size, above all in the screened hybrid. In r²SCAN+rVV10 it moves by +0.12 eV from Γ to the zone's boundary.", "HSE06": 0.45, "screened hybrid": 0.42, "r²SCAN+rVV10": 0.3, "rev-vdW-DF2": 0.22}, {"member": "+4%", "note": "HSE06's gap is 1.38 eV. A carrier spreads over the cell, so this is a shallow, band-like level whose depth is mostly set by the cell's size, above all in the screened hybrid. In r²SCAN+rVV10 it moves by +0.31 eV from Γ to the zone's boundary.", "HSE06": 0.21, "screened hybrid": 0.2, "r²SCAN+rVV10": 0.1, "rev-vdW-DF2": 0.11}], "agreement": {"margin": 0.1, "all methods": {"on_each_member's_sign": {"agree": 1, "disagree": 0, "too_close_to_tell": 3}, "on_each_pair's_order": {"agree": 3, "disagree": 0, "too_close_to_tell": 3}}, "screened hybrid against HSE06": {"on_each_member's_sign": {"agree": 4, "disagree": 0}, "on_each_pair's_order": {"agree": 4, "disagree": 0, "too_close_to_tell": 2}, "mean_difference": -0.04, "mean_absolute_difference_as_percent_of_the_mean_size": 12.9, "mean_absolute_difference_in_changes_between_members_as_percent_of_their_mean_size": 20.8}, "r²SCAN+rVV10 against HSE06": {"on_each_member's_sign": {"agree": 2, "disagree": 0, "too_close_to_tell": 2}, "on_each_pair's_order": {"agree": 4, "disagree": 0, "too_close_to_tell": 2}, "mean_difference": -0.133, "mean_absolute_difference_as_percent_of_the_mean_size": 42.7, "mean_absolute_difference_in_changes_between_members_as_percent_of_their_mean_size": 15.6}, "rev-vdW-DF2 against HSE06": {"on_each_member's_sign": {"agree": 2, "disagree": 0, "too_close_to_tell": 2}, "on_each_pair's_order": {"agree": 3, "disagree": 0, "too_close_to_tell": 3}, "mean_difference": -0.223, "mean_absolute_difference_as_percent_of_the_mean_size": 71.8, "mean_absolute_difference_in_changes_between_members_as_percent_of_their_mean_size": 69.8}}}, {"quantity": "the (0/-1) level, in eV above the middle of each method's own gap", "methods_and_checks": ["Plane-wave DFT, of single defects or pairs in free-standing monolayers, in cells of 72 to 252 sites at Γ, with no spin–orbit coupling. Each charge's lowest shape and spin was searched for, and charged cells are corrected to a lone defect. HSE06, r²SCAN+rVV10 and rev-vdW-DF2 are relaxed on their own lattices. The screened hybrid, whose exact exchange follows the sheet's screening, is a single point on HSE06's structure. X_Y is X on a site of Y, v a vacancy, ad an adatom and i an interstitial. The levels missed their lab check, by about 15% of the gap against 12 that were measured on substrates, and ordered those no better than chance. HSE06's type of doping was right in 24 of 26 cases. No formation energy was checked against a measurement."], "members": [{"member": "-2%", "note": "HSE06's gap is 2.55 eV. At the charge -1, r²SCAN+rVV10 has another shape or spin than HSE06, and rev-vdW-DF2 starts from that.", "HSE06": 1.23, "screened hybrid": 1.27, "r²SCAN+rVV10": 1.19, "rev-vdW-DF2": 1.01}, {"member": "0%", "note": "HSE06's gap is 2.36 eV. At the charge -1, r²SCAN+rVV10 has another shape or spin than HSE06, and rev-vdW-DF2 starts from that.", "HSE06": 1.42, "screened hybrid": 1.46, "r²SCAN+rVV10": 1.36, "rev-vdW-DF2": 1.12}, {"member": "+2%", "note": "No such level was found in or near the gap."}, {"member": "+4%", "note": "No such level was found in or near the gap."}], "agreement": {"margin": 0.1, "all methods": {"on_each_member's_sign": {"agree": 2, "disagree": 0}, "on_each_pair's_order": {"agree": 1, "disagree": 0}}, "screened hybrid against HSE06": {"on_each_member's_sign": {"agree": 2, "disagree": 0}, "on_each_pair's_order": {"agree": 1, "disagree": 0}, "mean_difference": 0.04, "mean_absolute_difference_as_percent_of_the_mean_size": 3.0, "mean_absolute_difference_in_changes_between_members_as_percent_of_their_mean_size": 0.0}, "r²SCAN+rVV10 against HSE06": {"on_each_member's_sign": {"agree": 2, "disagree": 0}, "on_each_pair's_order": {"agree": 1, "disagree": 0}, "mean_difference": -0.05, "mean_absolute_difference_as_percent_of_the_mean_size": 3.8, "mean_absolute_difference_in_changes_between_members_as_percent_of_their_mean_size": 10.5}, "rev-vdW-DF2 against HSE06": {"on_each_member's_sign": {"agree": 2, "disagree": 0}, "on_each_pair's_order": {"agree": 1, "disagree": 0}, "mean_difference": -0.26, "mean_absolute_difference_as_percent_of_the_mean_size": 19.6, "mean_absolute_difference_in_changes_between_members_as_percent_of_their_mean_size": 42.1}}}]}